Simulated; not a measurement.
{"formula": "LaCdPO", "space_group": "R-3m", "property": "band gap", "method": {"name": "HSE06, without phonons or spin–orbit coupling, but for the values that name the coupling", "program": "dft", "known_error": "In our tests on 150 semiconductors to which it gave 1 to 4 eV, HSE06 missed the measured gap by 0.3 eV on average, and was up to about 1 eV too narrow in ionic ones."}, "notes": ["Coordinates of k are in the reciprocal axes of the conventional cell."], "values": {"band_gap_eV": 2.12, "gap_type": "indirect", "valence_top_at": "zone-boundary point k = (0, 0, 1.5)", "conduction_bottom_at": "Γ", "least_direct_gap_eV": 2.2, "least_direct_gap_at": "Γ", "band_gap_with_spin_orbit_eV": 2.1}, "structure": {"cell": {"a": 4.193, "c": 32.19}, "sites": [["La", "6c", 0, 0, 0.1207], ["Cd", "6c", 0, 0, 0.3025], ["P", "6c", 0, 0, 0.3906], ["O", "6c", 0, 0, 0.1935]], "relaxed_in": "r²SCAN", "starting_structure": "a calculated one, made by putting other elements into a structure from the Materials Project or the Crystallography Open Database and relaxing it with the learned potential PET-OMat"}, "ground_state": {"method": "r²SCAN", "program": "dft", "energy_above_hull_meV_per_atom": 0, "band_gap_eV": 1.61, "magnetic_order": "none"}, "notes_on_the_results": {"notes": ["At their nearest, the two edges' k-points lie 0.29 Å⁻¹ apart.", "The gap with spin–orbit coupling is HSE06's, less the 0.02 eV that the coupling takes from the gap in r²SCAN on this structure."]}, "run_times": {"this_property": ["HSE06 single point with band energies (8 atoms, 64 k-points, bands at 3 k-points): 15 s on 16 vCPUs (Intel Xeon).", "r²SCAN+SOC single point with band energies (8 atoms, 64 k-points, with a search for the band edges over many further k-points): 11 s on 16 vCPUs (Intel Xeon).", "Together these used 6.9 vCPU-minutes.", "Of these, the runs added for a study of the band edges with spin–orbit coupling (methods run: r²SCAN+SOC) used 2.9 vCPU-minutes.", "A calculation may also rest on runs that weren't added for it."]}}